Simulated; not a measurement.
{"formula": "ScMgCu4", "space_group": "F-43m", "property": "optical response and colour of a metal", "method": {"name": "r²SCAN", "program": "dft", "known_error": "In our tests on 21 metals, its reflectance near 633 nm missed the measured one by 4 percentage points in the median, but by 19 to 28 in copper, TiN and AuAl₂, and in an earlier test by 38 in VN."}, "notes": ["The spectrum is that of independent particles, without local fields or spin–orbit coupling. The free electrons' damping isn't calculated, but taken as 0.1 eV. The transitions between bands are smeared by 0.1 eV, and their lifetimes, which would smooth peaks and dips, are left out.", "A reflectance is a flat surface's at normal incidence, and the colour is that of its mirror reflection in daylight. They and ε are means over polarisations. The film is free-standing and has that mean ε, and the sunlight is AM1.5G. The sphere is far smaller than the wavelength, and a value for a range is a mean over photon energy. The dip is the lowest clear local minimum from 390 to 750 nm, and its place is only rough.", "r²SCAN puts the filled d bands of Cu too high, so any transitions from them begin too low, in a true metal by some tenths of an eV.", "The lowest plasmon is taken as the first energy at which ε₁ rises through zero with an ε₂ under 2, or under 5 if that zero is sharp. The strongest peak of energy loss can lie far higher. Over 8 eV ε₁ often grazes zero, so the plasmon can be many eV wide, and another zero could have counted. Its energy hasn't been tested against measurement."], "structure": {"cell": {"a": 7.002}, "sites": [["Sc", "4a", 0, 0, 0], ["Mg", "4c", 0.25, 0.25, 0.25], ["Cu", "16e", 0.6245, 0.6245, 0.6245]], "relaxed_in": "r²SCAN", "starting_structure": "a calculated one from the Open Quantum Materials Database"}, "values": {"unscreened_plasma_energy_of_free_electrons_eV": 4.75, "lowest_plasmon_eV": 12.15, "interband_onset_eV": null, "reflectance_percent": {"450 nm": 60, "550 nm": 62, "633 nm": 65, "650 nm": 65}, "permittivity_at_633_nm": {"ε1": -9.8, "ε2": 17}, "dip_in_reflectance": {"wavelength_nm": 490, "reflectance_percent": 52}, "interband_ε2": {"0.5 eV": 108, "0.75 eV": 58, "1 eV": 54, "1.25 eV": 41, "1.5 eV": 20, "2 eV": 16, "3 eV": 11, "5 eV": 7.6}, "plasmonic_quality_−ε1/ε2_at_633_nm": 0.6, "colour_CIELAB": {"L*": 82, "a*": 4, "b*": 3, "C*": 5}, "sunlight_absorbed_by_an_opaque_piece_percent": 31, "daylight_through_a_10_nm_film_percent": 29, "absorption_of_a_small_sphere_in_water_um2_per_um3": {"400 to 700 nm": 19, "700 to 1350 nm": 3.7}, "mean_interband_ε2_from_800_to_2500_nm": 52}, "ground_state": {"method": "r²SCAN", "program": "dft", "energy_above_hull_meV_per_atom": 0, "magnetic_order": "none"}, "notes_on_the_results": {"notes": ["The mean ε₁ first rises through zero at 4.28 eV, but with an ε₂ of 6.0 that is too damped to count as a plasmon. The lowest zero that is sharp, or has little loss, is the plasmon at 12.15 eV.", "Up to 8 eV, the mean ε₂ of the transitions between bands has a local peak of 7.9 at 5.1 eV. It is already over 1 at 0.3 eV, the lowest energy that is looked at, so no onset is given. A clear window, in which it stays under 1 just above the plasmon, is looked for only where the plasmon lies under 5 eV.", "Between 0.5 and 5 eV, a small sphere of it in water absorbs with its most prominent peak at 3.92 eV, where its cross-section for each volume is 81 μm² per μm³ and ε is −2.7 + 5.0i. The sphere's plasmon needs ε₁ near −3.5 and a small ε₂."]}, "run_times": {"this_property": ["r²SCAN single point with independent-particle optics (6 atoms, 9×9×9 k-mesh, 83 bands, k·p interpolation between the k-points): 28 s on 4 vCPUs (AMD EPYC)."]}}